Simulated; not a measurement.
{"formula": "La2RhIr3Si4", "space_group": "P-4m2", "property": "orbital make-up of the electronic states", "method": {"name": "r²SCAN, with Löwdin's projections of the states", "program": "our DFT code", "known_error": "In our tests on 61 crystals, our DFT code and VASP agreed within 0.05 eV on a centre and 1 point on a share nine times in ten, but another choice of orbitals often changes a share by 10 to 60% of itself, and typically moves a centre by 0.1 eV, or by 0.3 for an early metal's d and 0.7 for a metal's p."}, "notes": ["Our DFT code projects the states on free atoms' orbitals, made orthogonal by Löwdin's method, and our own script averages over energy, so counts and shares are approximate.", "A shell's centre is the mean energy of the middle 80% of its filled states, over all its element's atoms, and its marks are the means around their 10% and 90% points. Its count includes its share of the bonds, so a formally empty shell has one too.", "Energies are from the Fermi level, and states are counted down to −12 eV, or −17 for La 5d and Si 3p. A shell may have gaps between its marks, so its centre is a mean and needn't be a level. Weight in a distant band can pull a mark far out, and the centre too.", "Densities of states are of both spins, and are converged to about 5%, except beside narrow peaks and in dips. Those at the Fermi level are averaged over about 0.1 eV, so beside a steep edge they take in its tail.", "The rest of the states lies in shells that aren't named, such as most elements' outer s, or in no orbital, as between the atoms. Most metals' empty p shells aren't projected on, so their neighbours' counts and shares take in part of that weight.", "The d shell of La is wide enough to take in part of the neighbours' states, so its weight in the filled states and at the Fermi level can be too high.", "The f shell of La is empty in the free atom, so its count is mixed in from other states, and its weight in the filled states and at the Fermi level depends much on the projection.", "These states are calculated without spin–orbit coupling, which would split Ir 5d."], "values": {"filled_shells": {"La 5d": {"electrons_per_atom": 2.2, "centre_eV": -3.01, "lower_mark_eV": -8.2, "upper_mark_eV": -0.3}, "La 4f": {"electrons_per_atom": 0.2, "centre_eV": -2.14, "lower_mark_eV": -5.5, "upper_mark_eV": -0.2}, "Rh 4d": {"electrons_per_atom": 8.3, "centre_eV": -3.14, "lower_mark_eV": -5.3, "upper_mark_eV": -1.6}, "Ir 5d": {"electrons_per_atom": 8.1, "centre_eV": -3.24, "lower_mark_eV": -5.6, "upper_mark_eV": -1.4}, "Si 3p": {"electrons_per_atom": 2.7, "centre_eV": -3.91, "lower_mark_eV": -7.4, "upper_mark_eV": -0.7}}, "states_at_the_fermi_level_per_eV_per_atom": 0.54, "mean_states_per_eV_per_atom_in_ranges_from_the_fermi_level": {"−1.5 to 0 eV": 0.51, "−0.3 to 0 eV": 0.58, "0 to 0.3 eV": 0.43, "0 to 1.5 eV": 0.45}, "shares_at_the_fermi_level_percent": {"Si 3p": 28, "Ir 5d": 26, "La 5d": 25, "Rh 4d": 6, "La 4f": 3, "the rest": 12}, "states_at_the_fermi_level_per_eV_per_atom_of_its_element": {"La 5d": 0.69, "La 4f": 0.093, "Rh 4d": 0.3, "Ir 5d": 0.46, "Si 3p": 0.39}}, "structure": {"cell": {"a": 4.209, "c": 9.936}, "sites": [["La", "2g", 0, 0.5, 0.2562], ["Rh", "1a", 0, 0, 0], ["Ir", "1b", 0.5, 0.5, 0], ["Ir", "2g", 0, 0.5, 0.6264], ["Si", "1c", 0.5, 0.5, 0.5], ["Si", "1d", 0, 0, 0.5], ["Si", "2g", 0, 0.5, 0.8734]], "relaxed_in": "r²SCAN", "starting_structure": "a calculated one from the Alexandria database"}, "ground_state": {"method": "r²SCAN", "program": "our DFT code", "energy_above_hull_meV_per_atom": 21, "magnetic_order": "none"}, "notes_on_the_results": {"notes": ["Within 1.5 eV of the Fermi level the density of states, per eV and atom and averaged over about 0.1 eV, is highest (0.65) at +0.80 eV. Within 1.5 eV of the Fermi level it is lowest (0.32) at the upper end of that range.", "The remaining notes are on the crystal's structure and ground state.", "Another structure of this formula, one built by analogy with a form of Nd₂Ru₃RhSi₄, in space group P-4m2 too but with its atoms arranged differently, lies 21 meV per atom below the crystal."]}, "run_times": {"this_property": ["Our DFT code, r²SCAN single point with density of states (10 atoms, 324 k-points, 1,792-point k-mesh for the density of states): 27 s on 16 vCPUs (AMD EPYC)."]}}